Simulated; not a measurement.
{"formula": "SrMoO4", "space_group": "I4_1/a", "property": "sound speeds, the Debye temperature, and rough estimates of the thermal conductivity", "method": {"name": "Christoffel's equation for sound, starting from the crystal as relaxed in r²SCAN+D3", "program": "dft", "run_in": "r²SCAN+D3", "by_quantity": ["Debye temperature, longitudinal speed of sound, transverse speed of sound: r²SCAN+D3, from the elastic constants"], "in_general": "The elastic constants, from strained cells in the ground state's own method, give the speeds and the Debye temperature. Cahill's model gives the conductivity of a glass, and Slack's formula a rough one for the crystal, with no scattering calculated and the anharmonicity guessed from Poisson's ratio. In our test on 51 measured crystals, with r²SCAN's elastic constants, Slack's was typically off by a factor of 2.6, either way. The ground state's own program gives the stresses. Our own scripts fit the elastic constants to them, and apply the published formulas."}, "values": {"longitudinal_sound_speed_of_a_polycrystal_in_km/s": 5.14, "shear_sound_speed_of_a_polycrystal_in_km/s": 2.79, "Debye_mean_of_the_sound_speeds_in_km/s": 3.09, "highest_sound_speed_in_any_direction_in_km/s": 5.69, "lowest_sound_speed_in_any_direction_in_km/s": 2.21, "acoustic_impedance_of_a_polycrystal_in_MRayl": 24.4, "Debye_temperature_from_the_elastic_constants_in_K": 378, "least_lattice_thermal_conductivity_at_300_K_by_Cahill's_model_in_W/(m_K)": 0.9, "lattice_thermal_conductivity_at_300_K_by_Slack's_formula_in_W/(m_K)": 3.6}, "structure": {"origin_choice": 2, "cell": {"a": 5.39, "c": 11.921}, "sites": [["Sr", "4a", 0, 0.25, 0.125], ["Mo", "4b", 0, 0.25, 0.625], ["O", "16f", 0.1394, 0.0135, 0.7069]], "relaxed_in": "r²SCAN+D3", "starting_structure": "a measured one from the Crystallography Open Database"}, "notes_on_the_results": {"notes": ["Sound, from the elastic constants by the DFT code's r²SCAN+D3: in a polycrystal 5.14 km/s lengthwise and 2.79 in shear, from a bulk modulus of 76.2 GPa, a shear modulus of 36.9 GPa and a density of 4.75 g/cm³. Its acoustic impedance is 24.4 MRayl.", "The three waves' speeds in km/s are 5.25, 3.12 and 2.80 along a; 4.85, 2.80 and 2.80 along c. Over all directions they range from 2.21 to 5.69.", "Debye temperature: 378 K, from a mean speed of 3.09 km/s, which is over the single crystal's directions and weights the slowest waves most.", "Cahill's model gives 0.90 W/(m K) at 300 K for the conductivity that its lattice would have as a glass, which is roughly the least that it could have.", "Slack's formula gives 3.6 W/(m K) at 300 K, for 12 atoms in the primitive cell and a Grüneisen parameter of 1.72, which is only guessed from Poisson's ratio, 0.29. No scattering of phonons was calculated."]}, "run_times": {"this_calculation": ["r²SCAN+D3 relaxation in a fixed cell for the elastic constants, 5 runs (12 atoms, 128 k-points): from 6 s (3 steps) to 37 s (6 steps) on 16 vCPUs, summing to 1.9 min."]}}